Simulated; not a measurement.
{"formula": "RaNi3V2O8(OH)2", "space_group": "R-3m", "property": "altermagnetism and spin splitting", "method": {"name": "r²SCAN+U (U = 2.4 eV on Ni and 1 eV on V)", "program": "dft", "known_error": "Its classing of a given order agreed with a second analysis for all 137 antiferromagnets in our tests, so it is as sure as the calculated order and structure."}, "notes": ["These values belong to the calculated collinear order, which may well not be the real one, and another order would have others.", "The values leave out spin–orbit coupling.", "The remaining notes are on the crystal's structure and ground state.", "Nearly all the compounds of Ra from which the hull is built are copies of like elements' compounds, so a missing competing phase is likelier than usual.", "In our tests on oxides of divalent Mn or Ni, the gap in r²SCAN with a U was mostly too narrow, by up to 1.8 eV.", "r²SCAN+U can choose the wrong magnetic order, or give one to a crystal that really has none."], "values": {"is_altermagnet": false, "largest_spin_moment_within_a_sphere_μB": 1.67}, "structure": {"cell": {"a": 5.882, "c": 21.195}, "sites": [["Ra", "3a", 0, 0, 0], ["Ni", "9d", 0.5, 0, 0.5], ["V", "6c", 0, 0, 0.4167], ["O", "6c", 0, 0, 0.2126], ["O", "6c", 0, 0, 0.3381], ["O", "18h", 0.1625, 0.8375, 0.5578], ["H", "6c", 0, 0, 0.2589]], "relaxed_in": "r²SCAN+U (U = 2.4 eV on Ni and 1 eV on V)", "starting_structure": "a guess, made by putting other elements into another crystal's structure, with its cell estimated from like compounds, by learned potentials and a fit to DFT's volumes"}, "ground_state": {"method": "r²SCAN+U", "program": "dft", "energy_above_hull_meV_per_atom": 0, "magnetic_order": "antiferromagnetic"}, "notes_on_the_results": {"notes": ["In the calculated order, spins are opposed in 2/3 of the Ni–Ni pairs at 2.94 Å. The real crystal's pattern can be another.", "It isn't an altermagnet, since a translation takes one spin's atoms to the other's, which makes the two spins' bands the same at every k-point. None of the orders that were searched is one.", "The remaining notes are on the crystal's structure and ground state.", "The crystal's relaxation began in space group C2/m with 18 atoms in the primitive cell, and ended within 0.03 Å of the higher symmetry of space group R-3m."]}}